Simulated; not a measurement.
{"formula": "LaFePoO6", "space_group": "P-31c", "property": "effective masses", "method": {"name": "r²SCAN+U without spin–orbit coupling or phonons, as the bare bands' conductivity masses, averaged over each edge's carriers at 300 K", "program": "The DFT code and BoltzTraP2 26.3.1"}, "notes": ["A carrier's mass is the harmonic mean over directions.", "The distance to the next band is the least at one k-point, among the states within 0.1 eV of the edge.", "The masses are averaged over magnetic domains.", "Spin–orbit coupling on its heavy atoms can change the masses markedly.", "The moments are held in their order, which a real crystal may have lost at 300 K. Another order, even of nearly the same energy, can halve or double a heavy mass.", "These masses can depend strongly on the U, and with the same U two codes differed by a quarter in one of our tests. Real carriers in such a crystal may hop as small polarons, which are left out.", "The remaining notes are on the crystal's structure and ground state.", "Nearly all the compounds of Po from which the hull is built are copies of like elements' compounds, so a missing competing phase is likelier than usual.", "In our tests on oxides, the gap in r²SCAN with a U missed measured ones by 0.5 eV on average, and was about as often too wide as too narrow.", "r²SCAN+U can choose the wrong magnetic order, or give one to a crystal that really has none."], "caution": "Some of these results are doubtful; see the notes after them.", "structure": {"cell": {"a": 5.338, "c": 10.458}, "sites": [["La", "2b", 0, 0, 0], ["Fe", "2c", "1/3", "2/3", 0.25], ["Po", "2d", "2/3", "1/3", 0.25], ["O", "12i", -0.0015, 0.3673, 0.6418]], "relaxed_in": "r²SCAN+U (U = 2.5 eV on Fe)", "starting_structure": "a guess, made by putting other elements into another crystal's structure, with its cell estimated from like compounds, by learned potentials and a fit to DFT's volumes"}, "values": {"electron_mass_mₑ": 1.3, "electron_masses_by_direction_mₑ": {"in the ab plane": 1.0, "along c": 2.9}, "electron_density_of_states_mass_mₑ": 1.2, "effective_density_of_conduction_states_at_300_K_per_cm3": 3.4e+19, "distance_to_the_next_conduction_band_of_its_spin_eV": 0.04, "hole_mass_mₑ": 6.4, "hole_masses_by_direction_mₑ": {"in the ab plane": 6.3, "along c": 6.5}, "hole_density_of_states_mass_mₑ": 8.9, "effective_density_of_valence_states_at_300_K_per_cm3": 6.6e+20, "distance_to_the_next_valence_band_of_its_spin_eV": 0.0}, "ground_state": {"method": "r²SCAN+U", "program": "dft", "energy_above_hull_meV_per_atom": 38, "magnetic_order": "antiferromagnetic"}, "notes_on_the_results": {"notes": ["The magnetic cell is twice as large as the crystal's primitive cell. That folds the bands, so the next band can be the same one, brought from another wavevector."], "on_the_method": {"known_error": "We have no test on magnets or on bands as narrow as its holes', whose masses depend strongly on the functional and the U, and whose real carriers often hop as small polarons."}}, "run_times": {"this_property": ["r²SCAN+U single point with band energies, 6 runs (36 atoms, 96 k-points, spin-polarised): from 2.0 min (bands at 1 k-point) to 9.1 min (bands at 320 k-points) on 16 vCPUs (Intel Xeon), summing to 34 min.", "BoltzTraP2, band interpolation and Boltzmann transport (36 atoms, 16 bands, 493 irreducible k-points): 4 s on 4 vCPUs (AMD EPYC).", "Together these used 9.2 vCPU-hours."]}}